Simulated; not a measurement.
{"formula": "Rb6V3Br14", "space_group": "P3", "property": "relaxed structure and formation energy", "method": {"name": "r²SCAN+U+rVV10 (U = 1 eV on V)", "program": "dft", "known_error": "On oxides and halides with a U in our tests, it missed measured formation enthalpies by 0.03 eV per atom and volumes by 2% on average. Its competing phases and elements may have used any of our builds. Put on one zero, their energies agreed within 0.13 meV per atom in nine of ten, but about one magnetic run in fifty ended in another state."}, "notes": ["A learned potential took the relaxation's first steps, and DFT finished it. No distortion of lower symmetry was looked for, except any that an order of spins or orbitals brings, so the crystal may be unstable against one.", "The hull is built from a list of measured and predicted phases of these elements, in the same method. Most of those were relaxed by a learned potential and then loosely by DFT, which in a few left the potential's cell as it was.", "The energies of the metals with a U, and of O₂, F₂ and Cl₂, each have a shift that is fitted to measured formation enthalpies.", "A label such as Rb1 counts that element's sites, in the structure's order.", "The formation energy is relative to bcc Rb, V's fitted energy and solid Br₂.", "Our list of phases has no other structure of this formula, so none was compared.", "In our tests on five chlorides and bromides, the gap in r²SCAN with a U was up to 1.5 eV too narrow.", "r²SCAN+U+rVV10 can choose the wrong magnetic order, or give one to a crystal that really has none."], "caution": "Some of these results are doubtful; see the notes after them.", "values": {"formation_energy_eV_per_atom": -1.525, "energy_above_hull_meV_per_atom": 71, "band_gap_eV": 0.26, "gap_is_direct": false, "least_direct_gap_eV": 0.31, "density_g_per_cm3": 3.67, "volume_Å3_per_atom": 35.15, "magnetic_order": "ferromagnetic", "kind_of_order_is_decided_in_this_method": false, "net_moment_μB_per_formula_unit": 7.0, "dimensions_of_bonding": 3, "is_polar": true, "nearest_neighbours_Å": {"V–Br": 2.38, "Rb–Br": 3.25}, "neighbours": {"Rb1 and Rb2": "8 Br at 3.25 to 3.69 Å", "V1 and V2": "4 Br at 2.38 to 2.39 Å [VBr₄ tetrahedron]", "V3": "6 Br at 2.73 Å [VBr₆ octahedron, angles 85 to 95°]", "Br1, Br2, Br3 and Br4": "1 V at 2.38 to 2.39 Å and 3 Rb at 3.47 to 3.69 Å", "Br5 and Br6": "1 V at 2.73 Å and 4 Rb at 3.25 to 3.57 Å"}, "lowest_mixture_of_other_formulas": [{"formula": "Rb3V2Br9", "space_group": "P6_3/mmc", "share_of_atoms": 0.609, "formation_energy_eV_per_atom": -1.499, "structure_is_from": "the Materials Project"}, {"formula": "RbVBr3", "space_group": "P6_3/mmc", "share_of_atoms": 0.217, "formation_energy_eV_per_atom": -1.558, "structure_is_from": "the Materials Project"}, {"formula": "RbBr", "space_group": "Pm-3m", "share_of_atoms": 0.174, "formation_energy_eV_per_atom": -1.985, "structure_is_from": "the Materials Project"}], "energy_above_that_mixture_meV_per_atom": 71}, "structure": {"cell": {"a": 12.054, "c": 6.424}, "sites": [["Rb", "3d", 0.0183, 0.4618, 0], ["Rb", "3d", 0.3154, 0.2084, 0.4618], ["V", "1a", 0, 0, 0.0314], ["V", "1b", "1/3", "2/3", 0.5583], ["V", "1c", "2/3", "1/3", 0.7256], ["Br", "1a", 0, 0, 0.6607], ["Br", "1b", "1/3", "2/3", 0.1858], ["Br", "3d", 0.0807, 0.2136, 0.1557], ["Br", "3d", 0.2014, 0.7497, 0.6761], ["Br", "3d", 0.4474, 0.2541, 0.951], ["Br", "3d", 0.5253, 0.1147, 0.5002]], "relaxed_in": "r²SCAN+U+rVV10 (U = 1 eV on V)", "before_relaxation": {"source": "a calculated one from the Alexandria database", "space_group": "P3", "cell": {"a": 12.404, "c": 6.813}, "sites": [["Rb", "3d", 0.0173, 0.4549, 0], ["Rb", "3d", 0.3114, 0.2112, 0.4828], ["V", "1a", 0, 0, 0.0524], ["V", "1b", "1/3", "2/3", 0.5719], ["V", "1c", "2/3", "1/3", 0.7203], ["Br", "1a", 0, 0, 0.6958], ["Br", "1b", "1/3", "2/3", 0.2159], ["Br", "3d", 0.0716, 0.2064, 0.1859], ["Br", "3d", 0.2016, 0.7421, 0.6987], ["Br", "3d", 0.4648, 0.2637, 0.9362], ["Br", "3d", 0.533, 0.1305, 0.5074]]}}, "notes_on_the_results": {"notes": ["The lowest orders that were compared lie within 1 meV per magnetic atom of each other, so in this method the crystal would order only below about 10 K, if at all, unless other pairs of spins couple more strongly.", "The RbBr in the mixture lies 3 meV per atom below its usual form, which is in space group Fm-3m (COD 9009737).", "The magnetic order is undecided, since the lowest states are too close to rank with confidence.", "The gap depends on the order: in r²SCAN+U+rVV10 and on the same k-points, another state, with opposed spins and no net moment, has a gap that is 0.17 eV wider.", "Occupations of the d shells' natural orbitals, out of 1 for each spin, with U = 1 eV on V: V1, majority 0.99 × 2, 0.26, 0.25 × 2 and minority 0.18 × 3, 0.08 × 2; V2, majority 0.99 × 2, 0.25 × 3 and minority 0.18 × 3, 0.08 × 2; V3, majority 0.99 × 3, 0.15 × 2 and minority 0.11 × 2, 0.03 × 3.", "The electrons with a U may settle in several states, and this is the lowest that a search found in this cell.", "The band gap is indirect, from L to Γ. Both edges of the gap belong to the majority spin. The least direct gap within one spin lies at Γ."]}, "run_times": {"relaxation_and_ground_state": ["The learned potential PET-OMat, first guess at the structure, which DFT may not use (23 atoms): 12 s on 4 vCPUs (AMD EPYC).", "r²SCAN+U+rVV10 single point, 22 runs: from 17 s (23 atoms, 36 k-points, light settings) to 1.7 min (46 atoms, 24 k-points, spin-polarised, light settings) on 16 vCPUs, summing to 18 min.", "r²SCAN+U+rVV10 single point, 2 runs (23 atoms, 9 k-points, spin-polarised, light settings): 35 to 40 s each on 4 vCPUs (Intel Xeon).", "r²SCAN+U+rVV10 search for the lowest filling of the orbitals, 2 runs (23 atoms, spin-polarised, light settings): 1.9 min (9 k-points) and 9.3 min (3 k-points) on 4 vCPUs (Intel Xeon).", "r²SCAN+U+rVV10 relaxation, 5 runs (spin-polarised): from 39 s (23 atoms, 45 k-points, 2 steps) to 2.6 min (23 atoms, 45 k-points, 10 steps) on 16 vCPUs, summing to 6.2 min.", "r²SCAN+U+rVV10 single point with band energies, 2 runs (23 atoms, 54 k-points, spin-polarised): 50 s (bands at 18 k-points) and 1.7 min (bands at 52 k-points) on 16 vCPUs.", "Together these used 8.0 vCPU-hours."]}}